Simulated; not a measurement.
{"material": "amorphous SiO₂/largely crystalline HfO₂ with an oxide layer of 75% Ag and 25% Ti", "family": "dipole layers between amorphous silica and largely crystalline hafnia", "design": {"dopant": "Ag", "codopant": "Ti", "share": 25}, "added_cations_1e14_per_cm2": {"Ag": 5.44, "Ti": 1.81}, "method": "Learned potentials made this structure. NEP89 quenched the two films, and PET-MAD relaxed them, and then, with every mass set to 25 u, melted the middle of the stack at 5000 K, held it at 3200 K for 4.5 ps, cooled it to 1400 K in 9 ps and then to 100 K, and relaxed it. r²SCAN at 500 eV (PAW, Γ point, dipole correction) then relaxed it for up to 12 steps, towards 0.12 eV/Å. Atoms tagged 0 stayed where the potentials put them, and those tagged 2 moved as one body. The undoped stacks' and crystalline oxides' values were calculated beforehand in the DFT code, with the same PAW files. A threshold shift is the vacuum step of a blank, which is the same stack with a layer of HfO₂, less this stack's.", "check_against_measurements": "This method missed its check: for six elements, differences between mean shifts were 0.32 V off, where 0.25 was allowed and predicting no change gives 0.44. That supports a large change's direction, and not its size. The other quantities are unchecked. No measured shift was compared for Ag. Measured with Ti alone, in other stacks: about +0.25 V for 1 nm of its oxide (Maeng et al., Applied Physics Letters 96, 082905, 2010).", "limits": "There is no silicon channel, gate metal or fixed charge, and the layer was put at the interface by hand. The potentials have no explicit long-range electrostatics. PET-MAD's energies favour large dipoles more than r²SCAN's do, so it probably exaggerates differences between layers. The slab's free faces can set its gap. The melt's height is fixed by an assumed volume for each oxide, which the added thickness mostly repeats.", "note": "This is one small glass. Its step scatters from glass to glass by 0.6 to 1.2 V, depending on the layer, so only the mean of many is a prediction. A state's shares are as the DFT code divides it among the atoms, and another division would give other shares.", "zero_of_the_shifts": "The blank only adds HfO₂ to HfO₂, which should shift nothing, yet its vacuum step lies 0.26 ± 0.05 V from that of the stack with no layer, for an unknown cause. So the zero of these shifts is unsure by about that much, and those from the blank were mostly more negative than the measured ones.", "threshold_shift_of_all_cells_V": {"mean": -0.882, "standard_error": 0.079, "cells": 122, "mean_from_the_stack_with_no_layer": -0.603}, "r2SCAN": {"vacuum_step_hafnia_less_silica_eV": 0.102, "slab_gap_eV": 2.186, "highest_filled_state_shares": {"Si": 0.0, "O": 0.49, "Hf": 0.03, "Ag": 0.47, "Ti": 0.0}, "lowest_empty_state_shares": {"Si": 0.04, "O": 0.41, "Hf": 0.03, "Ag": 0.5, "Ti": 0.02}, "threshold_shift_V": -2.014, "largest_force_left_eV_per_angstrom": 0.117, "dopants": {"Ag": {"effective_coordination_number": 3.08, "oxygen_bond_angstrom": 2.332, "share_of_its_oxygens_on_Si": 0.53, "share_of_its_oxygens_on_Hf": 0.73}, "Ti": {"effective_coordination_number": 4.55, "oxygen_bond_angstrom": 1.871, "share_of_its_oxygens_on_Si": 0.3, "share_of_its_oxygens_on_Hf": 0.7}}, "Si_O_Si_bridges": 43, "oxygens_on_one_Si": 10, "O_O_bonds": 0}, "structure_from_the_learned_potentials": {"cell_angstrom": [10.5, 10.5, 29.0], "elements": "Si Si O O O O Si Si O Si Si Si O O Si O O O O O Si Si Si O Si Si O O Si Si O Si O O O O O Si Si O O O O O O O O O O O Si O Si O O O Si O O O Si O O O O O O O O Si Si O O O O O O O O Hf Hf O Hf Hf O O Hf O O Hf Hf O O O Hf O O O O O O O Hf O O Hf Hf Hf Hf O O Hf Hf O O O Hf Hf O O O O O O Hf O O Hf Hf O O O O Hf O O Hf O O O Hf O Hf O O Ag O O O Ag Ag O Ti Ag Ag Ag O Ti O", "tags": "010100010111011111010101011000001110111100011011101101011010000110011010122222112222222112211212121211111112222112212221112122121212211111221111111111111111111", "positions_angstrom": [[0.085, 1.847, 6.516], [0.945, 7.92, 9.433], [5.733, 1.923, 9.178], [0.153, 5.561, 11.726], [9.48, 2.924, 5.885], [9.494, 8.159, 6.456], [8.336, 3.964, 6.512], [1.516, 8.534, 12.496], [6.788, 7.422, 6.226], [2.995, 0.742, 12.47], [5.578, 1.688, 10.931], [6.911, 7.332, 13.618], [6.843, 3.628, 5.937], [3.782, 3.22, 10.181], [5.294, 6.966, 11.055], [2.647, 4.339, 12.398], [6.79, 6.803, 10.492], [2.637, 9.659, 12.744], [8.656, 5.58, 6.407], [7.809, 8.68, 13.238], [0.212, 9.227, 6.807], [0.371, 5.2, 10.179], [4.4, 2.756, 8.783], [2.612, 1.252, 17.68], [8.275, 7.118, 6.888], [7.886, 7.851, 9.97], [1.17, 8.574, 10.884], [4.267, 8.167, 5.444], [3.259, 9.254, 6.195], [3.869, 7.798, 8.563], [1.657, 8.867, 6.083], [5.261, 3.991, 6.198], [6.108, 1.416, 14.094], [9.062, 7.838, 11.087], [4.373, 5.65, 10.881], [4.216, 2.88, 5.573], [5.572, 7.324, 12.605], [4.728, 1.189, 14.961], [9.15, 8.853, 12.369], [4.211, 0.915, 11.374], [1.594, 2.156, 5.967], [10.28, 0.24, 6.32], [2.362, 7.375, 8.991], [4.638, 8.036, 9.983], [6.234, 7.545, 15.072], [8.092, 7.309, 8.508], [8.646, 1.503, 9.731], [1.696, 1.456, 11.856], [5.998, 2.929, 11.947], [3.715, 9.208, 7.765], [6.779, 2.758, 13.417], [7.658, 9.444, 9.67], [5.203, 6.975, 6.124], [6.721, 3.956, 14.493], [8.313, 3.641, 8.092], [9.16, 10.343, 11.671], [8.059, 0.24, 10.55], [0.012, 2.103, 8.117], [0.042, 6.555, 9.313], [4.516, 6.73, 7.563], [3.172, 1.799, 6.244], [5.078, 5.465, 5.498], [3.427, 1.845, 7.855], [1.937, 4.874, 9.921], [9.995, 3.86, 9.936], [3.462, 0.288, 5.687], [4.916, 3.97, 7.81], [8.424, 2.693, 13.333], [6.721, 0.626, 11.299], [9.313, 2.744, 8.986], [3.195, 4.559, 10.901], [0.502, 9.185, 8.425], [7.848, 9.824, 16.192], [4.08, 4.408, 21.743], [1.604, 2.653, 23.5], [4.413, 6.158, 23.554], [9.662, 2.651, 23.555], [1.604, 6.156, 23.501], [5.275, 7.515, 17.713], [9.299, 9.498, 17.676], [2.97, 9.655, 22.028], [6.852, 9.657, 23.499], [5.558, 7.904, 23.129], [0.306, 4.4, 23.13], [4.08, 0.906, 21.744], [1.552, 7.906, 21.542], [0.305, 7.902, 23.129], [0.323, 9.923, 19.116], [0.362, 2.456, 19.138], [0.308, 0.901, 23.13], [8.221, 9.654, 22.027], [4.592, 2.341, 16.071], [9.376, 3.08, 16.145], [9.332, 0.903, 21.742], [8.752, 4.584, 14.759], [6.803, 7.902, 21.542], [2.416, 6.154, 19.89], [1.604, 9.653, 23.5], [8.527, 0.995, 18.133], [6.854, 6.157, 23.502], [5.562, 2.385, 19.082], [2.753, 9.655, 19.934], [6.476, 4.413, 19.421], [0.237, 4.697, 14.271], [0.148, 9.885, 16.348], [6.567, 7.877, 19.397], [3.873, 6.199, 18.35], [2.969, 6.158, 22.028], [5.555, 0.904, 23.13], [4.412, 9.654, 23.554], [6.85, 2.653, 23.499], [9.159, 2.991, 18.126], [1.415, 4.243, 19.439], [9.663, 6.152, 23.552], [1.552, 4.405, 21.544], [7.939, 6.098, 13.591], [8.219, 2.651, 22.028], [8.22, 6.152, 22.027], [4.41, 2.658, 23.556], [2.631, 4.43, 17.874], [4.755, 10.208, 15.634], [10.197, 4.858, 18.637], [9.33, 4.4, 21.744], [7.808, 7.857, 17.79], [2.97, 2.657, 22.027], [6.802, 0.904, 21.543], [2.83, 2.69, 19.902], [5.555, 4.406, 23.131], [1.44, 8.13, 19.349], [6.8, 4.406, 21.544], [7.951, 2.786, 19.914], [1.553, 0.907, 21.543], [9.331, 7.903, 21.74], [6.119, 8.996, 16.499], [7.943, 9.546, 19.952], [5.092, 4.592, 17.851], [6.959, 0.828, 19.394], [10.227, 7.572, 18.381], [4.081, 7.906, 21.741], [9.662, 9.652, 23.554], [1.689, 0.86, 19.389], [2.57, 7.685, 17.812], [3.96, 2.779, 17.885], [7.863, 6.192, 19.809], [5.935, 9.858, 18.473], [0.575, 1.533, 16.006], [2.031, 7.127, 13.083], [5.271, 6.182, 19.85], [7.749, 4.473, 17.911], [10.346, 2.023, 12.694], [8.671, 0.771, 14.794], [3.469, 1.309, 13.915], [1.31, 5.418, 13.088], [1.368, 0.836, 9.773], [5.848, 5.427, 15.902], [2.416, 9.576, 16.407], [0.042, 8.777, 13.174], [8.955, 6.216, 17.973], [9.004, 5.934, 16.223]]}, "structure_after_r2SCAN": {"cell_angstrom": [10.5, 10.5, 29.0], "elements": "Si Si O O O O Si Si O Si Si Si O O Si O O O O O Si Si Si O Si Si O O Si Si O Si O O O O O Si Si O O O O O O O O O O O Si O Si O O O Si O O O Si O O O O O O O O Si Si O O O O O O O O Hf Hf O Hf Hf O O Hf O O Hf Hf O O O Hf O O O O O O O Hf O O Hf Hf Hf Hf O O Hf Hf O O O Hf Hf O O O O O O Hf O O Hf Hf O O O O Hf O O Hf O O O Hf O Hf O O Ag O O O Ag Ag O Ti Ag Ag Ag O Ti O", "tags": "010100010111011111010101011000001110111100011011101101011010000110011010122222112222222112211212121211111112222112212221112122121212211111221111111111111111111", "positions_angstrom": [[0.085, 1.847, 6.516], [0.934, 7.898, 9.428], [5.733, 1.923, 9.178], [0.122, 5.611, 11.71], [9.48, 2.924, 5.885], [9.494, 8.159, 6.456], [8.336, 3.964, 6.512], [1.432, 8.573, 12.504], [6.788, 7.422, 6.226], [2.837, 0.841, 12.358], [5.511, 1.701, 10.925], [6.768, 7.534, 13.591], [6.843, 3.628, 5.937], [3.759, 3.255, 10.157], [5.245, 6.992, 11.026], [2.564, 4.379, 12.394], [6.727, 6.772, 10.444], [2.492, 9.765, 12.705], [8.656, 5.58, 6.407], [7.7, 8.861, 13.202], [0.212, 9.227, 6.807], [0.343, 5.204, 10.178], [4.4, 2.756, 8.783], [2.026, 1.551, 17.549], [8.275, 7.118, 6.888], [7.822, 7.85, 9.966], [1.118, 8.536, 10.884], [4.267, 8.167, 5.444], [3.259, 9.254, 6.195], [3.869, 7.798, 8.563], [1.657, 8.867, 6.083], [5.261, 3.991, 6.198], [5.824, 1.654, 14.117], [8.973, 7.85, 11.104], [4.302, 5.691, 10.89], [4.216, 2.88, 5.573], [5.484, 7.492, 12.527], [4.384, 1.441, 14.883], [9.067, 8.905, 12.354], [4.125, 0.926, 11.323], [1.594, 2.156, 5.967], [10.28, 0.24, 6.32], [2.362, 7.375, 8.991], [4.625, 8.076, 9.962], [6.002, 7.75, 14.99], [8.092, 7.309, 8.508], [8.598, 1.5, 9.682], [1.54, 1.527, 11.699], [5.864, 2.992, 11.882], [3.715, 9.208, 7.765], [6.588, 2.911, 13.386], [7.565, 9.446, 9.676], [5.203, 6.975, 6.124], [6.514, 4.198, 14.348], [8.313, 3.641, 8.092], [9.137, 10.369, 11.604], [7.994, 0.26, 10.528], [0.012, 2.103, 8.117], [0.021, 6.547, 9.282], [4.516, 6.73, 7.563], [3.172, 1.799, 6.244], [5.078, 5.465, 5.498], [3.427, 1.845, 7.855], [1.902, 4.88, 9.904], [9.98, 3.851, 9.953], [3.462, 0.288, 5.687], [4.916, 3.97, 7.81], [8.225, 2.789, 13.294], [6.685, 0.678, 11.317], [9.313, 2.744, 8.986], [3.146, 4.571, 10.904], [0.502, 9.185, 8.425], [7.336, 10.119, 16.107], [3.456, 4.708, 21.634], [0.98, 2.952, 23.392], [3.789, 6.457, 23.446], [9.039, 2.95, 23.446], [0.98, 6.455, 23.392], [4.734, 7.766, 17.576], [8.762, 9.784, 17.592], [2.346, 9.954, 21.919], [6.229, 9.956, 23.39], [4.934, 8.203, 23.02], [-0.318, 4.7, 23.021], [3.456, 1.205, 21.635], [0.928, 8.205, 21.433], [-0.319, 8.201, 23.02], [-0.243, 10.231, 19.021], [-0.201, 2.751, 19.047], [-0.315, 1.201, 23.021], [7.597, 9.953, 21.918], [4.14, 2.576, 15.992], [8.971, 3.331, 16.114], [8.709, 1.202, 21.634], [8.544, 4.793, 14.7], [6.179, 8.201, 21.433], [1.843, 6.45, 19.772], [0.98, 9.953, 23.392], [7.964, 1.282, 18.053], [6.23, 6.456, 23.393], [4.975, 2.657, 18.969], [2.179, 9.962, 19.821], [5.905, 4.7, 19.307], [0.068, 4.809, 14.254], [-0.381, 10.127, 16.271], [5.998, 8.157, 19.286], [3.315, 6.485, 18.23], [2.345, 6.457, 21.919], [4.931, 1.204, 23.021], [3.788, 9.954, 23.445], [6.226, 2.953, 23.39], [8.6, 3.265, 18.063], [0.856, 4.545, 19.33], [9.039, 6.451, 23.443], [0.929, 4.704, 21.436], [7.804, 6.316, 13.519], [7.596, 2.951, 21.92], [7.596, 6.452, 21.918], [3.786, 2.957, 23.447], [2.061, 4.712, 17.749], [4.323, 10.438, 15.496], [9.614, 5.148, 18.61], [8.706, 4.7, 21.635], [7.265, 8.122, 17.68], [2.346, 2.956, 21.918], [6.178, 1.203, 21.434], [2.263, 2.987, 19.779], [4.931, 4.705, 23.022], [0.89, 8.427, 19.244], [6.176, 4.705, 21.436], [7.345, 3.081, 19.804], [0.929, 1.206, 21.434], [8.707, 8.203, 21.631], [5.651, 9.213, 16.381], [7.346, 9.826, 19.846], [4.53, 4.867, 17.737], [6.375, 1.104, 19.277], [9.669, 7.867, 18.316], [3.457, 8.206, 21.632], [9.039, 9.951, 23.445], [1.121, 1.158, 19.285], [2.021, 7.99, 17.71], [3.398, 3.062, 17.769], [7.28, 6.481, 19.702], [5.392, 10.125, 18.324], [0.177, 1.785, 15.916], [1.961, 7.181, 13.117], [4.687, 6.472, 19.736], [7.191, 4.767, 17.799], [10.224, 2.098, 12.734], [8.41, 0.852, 14.641], [3.212, 1.562, 13.75], [1.232, 5.465, 13.114], [1.219, 0.647, 9.75], [5.501, 5.59, 15.8], [1.966, 9.87, 16.3], [-0.048, 8.803, 13.164], [8.419, 6.5, 17.897], [8.626, 6.155, 16.157]]}, "run_times": ["melt and quench of 2 cells with the learned potential PET-MAD, 64 runs (159 atoms): 2,038 to 5,096 s each on 4 vCPUs (AMD EPYC, Intel Xeon).", "r²SCAN relaxation, 122 runs (159 atoms): 91 to 1,051 s each on 16 vCPUs (AMD EPYC, Intel Xeon).", "HSE06 single point, 4 runs (159 atoms): 439 to 852 s each on 16 vCPUs (AMD EPYC, Intel Xeon)."]}